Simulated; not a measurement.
{"formula": "Ti3SiC2", "space_group": "P6_3/mmc", "property": "relaxed structure and ground state", "method": {"name": "r²SCAN+rVV10", "program": "dft", "in_general": "The crystal is relaxed with density functional theory in a plane-wave PAW code, using r²SCAN+rVV10, with spin. That is r²SCAN, a meta-GGA functional, with the nonlocal rVV10 term for dispersion forces. DFT starts from a learned potential's guess (PET-MAD or PET-OMat) where that lies near the starting structure, and from the starting structure too where the guess goes far. A few collinear magnetic orders are tried wherever a moment survives, and the relaxation keeps the starting symmetry unless such an order lowers it. All this is at 0 K, for perfectly ordered crystals, without zero-point energy, spin–orbit coupling or a Hubbard U."}, "values": {"volume_Å3_per_atom": 11.94, "density_g_per_cm3": 4.54, "formation_energy_eV_per_atom": -0.955, "cohesive_energy_eV_per_atom": 6.79, "band_gap_eV": 0.0, "magnetic_order": "none"}, "structure": {"cell": {"a": 3.062, "c": 17.652}, "sites": [["Ti", "2a", 0, 0, 0], ["Ti", "4f", "1/3", "2/3", 0.135], ["Si", "2b", 0, 0, 0.25], ["C", "4f", "1/3", "2/3", 0.5725]], "relaxed_in": "r²SCAN+rVV10", "starting_structure": "a measured one from the Crystallography Open Database", "before_relaxation": {"space_group": "P6_3/mmc", "cell": {"a": 3.058, "c": 17.623}, "sites": [["Ti", "2a", 0, 0, 0], ["Ti", "4f", "1/3", "2/3", 0.1355], ["Si", "2b", 0, 0, 0.25], ["C", "4f", "1/3", "2/3", 0.5722]]}}, "measured": ["Measured at an unlisted temperature: a = 3.058 Å and c = 17.623 Å (Kisi et al., Journal of Physics and Chemistry of Solids, 1998; COD 9009647). The relaxed volume is 0.4% larger. In the measured cell, the relaxed fractional coordinates put every atom within 0.01 Å of its measured place."], "notes_on_the_results": {"notes": ["Relaxed Ti₃SiC₂: space group P6_3/mmc, 12 atoms in the primitive cell, 11.94 Å³ per atom, 4.54 g/cm³", "Neighbours: Ti1 has 6 C at 2.18 Å and 12 Ti (6 at 2.97 and 6 at 3.06 Å) [TiC₆ octahedron]. Ti2 has 3 C at 2.08 Å, 3 Si at 2.69 Å and 9 Ti (3 at 2.97 and 6 at 3.06 Å). Si has 6 Ti at 2.69 Å. C has 6 Ti (3 at 2.08 and 3 at 2.18 Å) [CTi₆ octahedron, angles 88 to 95°]. The shortest Si–Si distance is 3.06 Å.", "Formation energy: −0.955 eV per atom, from ω-Ti (space group P6/mmm, lower in r²SCAN+rVV10 than its usual form), Si (space group Fd-3m) and graphite (space group P6_3/mmc).", "Magnetism: no moments. No lower state came from starting with parallel spins.", "Band gap (r²SCAN+rVV10): none, so it is a metal. The density of states at the Fermi level, averaged over about 0.1 eV, is 0.35 per eV per atom."]}, "run_times": {"this_calculation": ["r²SCAN+rVV10 single point, 5 runs (12 atoms): from 6 s (288 k-points, light settings) to 33 s (128 k-points, spin-polarised) on 4 vCPUs (AMD EPYC), summing to 92 s.", "r²SCAN+rVV10 relaxation (12 atoms, 432 k-points, 5 steps): 13 s on 16 vCPUs (AMD EPYC).", "r²SCAN+rVV10 single point with band energies (12 atoms, 507 k-points, bands at 153 k-points): 20 s on 16 vCPUs (Intel Xeon).", "Together these used 15 vCPU-minutes."]}}